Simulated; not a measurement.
{"material": "Al₃Sc(111) on BeAl₂O₄(101) (olivine structure)", "family": "metal films on oxides and halides", "design": {"metal": "Al3Sc(111)", "substrate": "BeAl2O4(101)"}, "interface": "Al₃Sc(111) on BeAl₂O₄(101) (olivine structure)", "metal_structure": "L1₂", "model": "A clean film on a clean face, at 0 K. It is strained to a common cell with at least six of its atoms to a layer, and never to a smaller one or a multiple of that, even where the two lattices match, so it usually meets the face at many different sites. The work of adhesion is the work to part them, or twice the metal's surface energy if that is less. The contact angle follows from it by the Young–Dupré equation.", "method": "r²SCAN+rVV10 with PAW at 450 eV, in the DFT code. The learned potential PET-MAD searched for the face's reconstruction and the film's placing, and DFT relaxed the lowest that it found, with the ceramic's lower half held and the film's outer layers rigid. There is no dipole correction. Each material's crystal and surface energy, and an insulator's band edges, were calculated once beforehand, and aren't among this design's timed runs.", "check_against_measurements": {"summary": "The work of adhesion was compared with published wetting, mostly read at second hand (Harding 1970, Ogino 1973, Li 1992, Gladkikh 2015, and others). Nearly all is of liquid drops, whose works were divided by 0.78, the median ratio of the liquids' measured tensions to the calculated surface energies. On 46 pairs, changes were 0.73 J/m² off, against 0.84 for predicting none, but changes of substrate alone were no better than predicting none, and Fe, Co and Ni on silica came out about 1 J/m² too low. So the least change is supported only for a change of metal. A single contact angle, fitted to all pairs, does better, at 0.60. Pairs that reacted in the laboratory were left out, though some are allowed here, such as Ti on MgO. The angle was not scored, and the height and the barrier are unchecked. Three pairs that were found later, on Y₂O₃ and BaTiO₃, were missed by 0.4 to 0.6 J/m², and leave those figures nearly as they are. Only 16 of the listed crystals were compared, so the rest are unchecked, as are films of Sb, Bi and compounds.", "properties": {"work of adhesion": {"bar": "missed, with an error in a change of 0.73 J/m² where at most 0.45 was allowed, and 73% of signs right where 80% were needed", "least_change_taken_as_resolved": "0.8 J/m²"}}, "failed": {"a work of adhesion's change between two substrates": "an error in a change of 0.68 J/m², against a bar of 0.45 and 0.60 for predicting no change"}}, "warnings": ["The film is perfectly ordered, and none of its elements is let gather at a face. Its contact angle is only formal."], "work_of_adhesion_J_per_m2": 1.37, "work_to_part_J_per_m2": 1.37, "work_to_part_before_sides_relax_J_per_m2": 2.59, "work_to_part_by_PET_MAD_J_per_m2": 1.09, "given_back_as_sides_relax_J_per_m2": {"film": 0.53, "ceramic": 0.69}, "contact_angle_degrees": 95, "metal_surface_energy_J_per_m2": 1.5, "ceramic_surface_energy_mean_of_both_faces_J_per_m2": 2.5, "first_layer_above_highest_ceramic_atom_angstrom": 1.47, "first_layer_to_nearest_ceramic_atom": {"Al–Be": {"least_angstrom": 2.29, "mean_angstrom": 3.3, "film_atoms": 6, "film_atoms_near_the_least": 1, "near_means_within_angstrom": 0.35}, "Al–O": {"least_angstrom": 1.93, "mean_angstrom": 3.0, "film_atoms": 6, "film_atoms_near_the_least": 1, "near_means_within_angstrom": 0.35}, "Al–Al": {"least_angstrom": 3.1, "mean_angstrom": 3.37, "film_atoms": 6, "film_atoms_near_the_least": 5, "near_means_within_angstrom": 0.35}, "Sc–Be": {"least_angstrom": 2.77, "mean_angstrom": 2.9, "film_atoms": 2, "film_atoms_near_the_least": 2, "near_means_within_angstrom": 0.35}, "Sc–O": {"least_angstrom": 2.16, "mean_angstrom": 2.17, "film_atoms": 2, "film_atoms_near_the_least": 2, "near_means_within_angstrom": 0.35}, "Sc–Al": {"least_angstrom": 2.99, "mean_angstrom": 3.37, "film_atoms": 2, "film_atoms_near_the_least": 1, "near_means_within_angstrom": 0.35}}, "in_the_top_angstrom_of_a_cell_of_the_bare_face": "2 Be and 4 O", "area_angstrom2": 56.7, "film_principal_strains": [0.038, -0.0529], "angle_as_laid_between_film_shortest_in_plane_bond_and_face_shortest_repeat_degrees": 0.0, "k_mesh": [5, 3, 1], "electron_barrier_with_HSE06_edges_eV": 4.0, "ceramic_HSE06_gap_on_its_mesh_eV": 8.39, "barrier_range_over_the_middle_atoms_eV": 0.55, "barrier_definition": "The bulk's HSE06 conduction edge, lined up on the electrostatic potential at the slab's middle atoms, less the slab's r²SCAN+rVV10 Fermi level. The range is the span of those atoms' line-ups. That span is between single sites of a thin, relaxed slab, and isn't the mean's error. In 173 test designs the innermost atoms alone moved the mean by at most about 0.25 eV.", "bulk_HSE06_and_r2SCAN_edges_seconds_on_16_CPUs": 66, "crystals": ["BeAl₂O₄ is indexed in Pnma, with a = 9.386 Å, b = 5.464 Å, c = 4.415 Å, as DFT relaxed it. It started from the Crystallography Open Database's entry 9005861, which PET-MAD relaxed first.", "Al₃Sc is indexed in Pm-3m, with a = 4.079 Å, as DFT relaxed it. It started from the Materials Project's entry mp-2121, which PET-MAD relaxed first."], "structure_relaxed_by_PET_MAD": {"cell_angstrom": [[0.0, 5.464, 0.0], [-10.372, 0.0, 0.0], [0.0, 0.0, 31.941]], "elements": ["Be", "O", "O", "Be", "O", "O", "Al", "Al", "O", "O", "O", "O", "Al", "Al", "Al", "Al", "O", "O", "O", "O", "Al", "Al", "O", "O", "Be", "O", "O", "Be", "Be", "O", "O", "Be", "O", "O", "Al", "Al", "O", "O", "O", "O", "Al", "Al", "Al", "Al", "O", "O", "O", "O", "Al", "Al", "O", "O", "Be", "O", "O", "Be", "Be", "O", "O", "Be", "O", "O", "Al", "Al", "O", "O", "O", "O", "Al", "Al", "Al", "Al", "O", "O", "O", "O", "Al", "Al", "O", "O", "Be", "O", "O", "Be", "Al", "Al", "Al", "Al", "Al", "Al", "Sc", "Sc", "Al", "Al", "Al", "Al", "Al", "Al", "Sc", "Sc", "Al", "Al", "Al", "Al", "Al", "Al", "Sc", "Sc", "Al", "Al", "Al", "Al", "Al", "Al", "Sc", "Sc"], "positions_angstrom": [[-4.685, 1.367, 5.5], [-4.823, 5.427, 5.797], [-4.823, 2.772, 5.797], [-7.535, 1.367, 6.229], [-9.052, 1.366, 6.188], [-9.594, 4.098, 6.244], [-0.918, 4.098, 6.787], [-5.936, 4.099, 6.508], [-2.63, 4.099, 6.742], [-2.621, 1.367, 6.972], [-7.116, 0.022, 6.949], [-7.116, 2.711, 6.95], [-9.011, 5.452, 7.374], [-9.011, 2.744, 7.374], [-3.685, 5.45, 7.411], [-3.685, 2.748, 7.412], [-0.466, 5.404, 7.964], [-0.466, 2.792, 7.964], [-4.872, 4.099, 7.986], [-4.85, 1.367, 8.235], [-1.513, 1.366, 8.574], [-6.643, 1.367, 8.639], [-8.539, 1.366, 8.664], [-8.842, 4.098, 8.751], [-0.083, 4.098, 8.95], [-2.877, 0.082, 9.176], [-2.877, 2.651, 9.176], [-5.576, 4.098, 9.389], [-3.826, 1.367, 9.554], [-6.537, 5.368, 9.787], [-6.537, 2.829, 9.787], [-9.226, 1.366, 10.092], [-0.539, 1.366, 10.186], [-0.815, 4.098, 10.292], [-2.761, 4.098, 10.375], [-7.964, 4.098, 10.407], [-4.586, 4.098, 10.731], [-4.471, 1.366, 10.99], [-8.955, 0.085, 11.11], [-8.955, 2.647, 11.11], [-0.453, 0.0, 11.482], [-0.453, 2.732, 11.482], [-5.639, 0.0, 11.482], [-5.639, 2.732, 11.482], [-2.318, 5.376, 11.897], [-2.318, 2.821, 11.898], [-6.804, 4.098, 11.964], [-6.692, 1.366, 12.231], [-3.306, 1.366, 12.56], [-8.53, 1.366, 12.569], [-0.105, 1.366, 12.718], [-0.37, 4.098, 12.833], [-2.034, 4.098, 12.89], [-4.72, 0.092, 13.171], [-4.719, 2.638, 13.171], [-7.496, 4.098, 13.36], [-5.682, 1.366, 13.54], [-8.436, 5.387, 13.766], [-8.436, 2.809, 13.767], [-0.77, 1.365, 14.13], [-2.418, 1.365, 14.266], [-2.688, 4.096, 14.342], [-4.636, 4.097, 14.337], [-9.808, 4.098, 14.464], [-6.449, 4.099, 14.653], [-6.393, 1.366, 14.91], [-0.46, 0.089, 15.19], [-0.461, 2.643, 15.188], [-2.325, -0.008, 15.588], [-2.326, 2.738, 15.588], [-7.579, -0.007, 15.44], [-7.579, 2.741, 15.44], [-4.186, 5.394, 15.932], [-4.186, 2.799, 15.933], [-8.664, 4.099, 15.935], [-8.565, 1.367, 16.241], [-5.265, 1.364, 16.379], [-10.329, 1.367, 16.481], [-1.905, 1.365, 16.842], [-2.303, 4.096, 16.903], [-3.918, 4.098, 16.92], [-6.505, 0.036, 17.002], [-6.505, 2.699, 16.997], [-6.523, 4.098, 17.646], [-2.132, 6.83, 18.758], [-7.617, 4.103, 19.663], [0.294, 8.192, 19.298], [-4.839, 5.471, 19.318], [0.3, 5.46, 19.291], [-4.845, 8.184, 19.319], [-2.272, 4.099, 19.145], [-7.563, 6.836, 18.364], [-3.939, 4.097, 21.631], [1.247, 6.826, 21.557], [-1.35, 5.476, 21.624], [-6.552, 8.17, 21.658], [-1.351, 8.182, 21.628], [-6.549, 5.488, 21.661], [-3.906, 6.83, 21.73], [1.163, 4.096, 21.845], [-0.459, 4.096, 24.086], [-5.646, 6.828, 24.086], [-3.052, 8.194, 24.086], [-8.239, 5.462, 24.086], [-3.052, 5.462, 24.086], [-8.239, 8.194, 24.086], [-0.459, 6.828, 24.086], [-5.646, 4.096, 24.086], [-2.188, 6.828, 26.441], [-7.374, 4.096, 26.441], [0.405, 8.194, 26.441], [-4.781, 5.462, 26.441], [0.405, 5.462, 26.441], [-4.781, 8.194, 26.441], [-2.188, 4.096, 26.441], [-7.374, 6.828, 26.441]]}, "structure_relaxed_by_DFT": {"cell_angstrom": [[0.0, 5.464, 0.0], [-10.372, 0.0, 0.0], [0.0, 0.0, 31.941]], "elements": ["Be", "O", "O", "Be", "O", "O", "Al", "Al", "O", "O", "O", "O", "Al", "Al", "Al", "Al", "O", "O", "O", "O", "Al", "Al", "O", "O", "Be", "O", "O", "Be", "Be", "O", "O", "Be", "O", "O", "Al", "Al", "O", "O", "O", "O", "Al", "Al", "Al", "Al", "O", "O", "O", "O", "Al", "Al", "O", "O", "Be", "O", "O", "Be", "Be", "O", "O", "Be", "O", "O", "Al", "Al", "O", "O", "O", "O", "Al", "Al", "Al", "Al", "O", "O", "O", "O", "Al", "Al", "O", "O", "Be", "O", "O", "Be", "Al", "Al", "Al", "Al", "Al", "Al", "Sc", "Sc", "Al", "Al", "Al", "Al", "Al", "Al", "Sc", "Sc", "Al", "Al", "Al", "Al", "Al", "Al", "Sc", "Sc", "Al", "Al", "Al", "Al", "Al", "Al", "Sc", "Sc"], "positions_angstrom": [[-4.685, 1.367, 5.5], [-4.823, 5.427, 5.797], [-4.823, 2.772, 5.797], [-7.535, 1.367, 6.229], [-9.052, 1.366, 6.188], [-9.594, 4.098, 6.244], [-0.918, 4.098, 6.787], [-5.936, 4.099, 6.508], [-2.63, 4.099, 6.742], [-2.621, 1.367, 6.972], [-7.116, 0.022, 6.949], [-7.116, 2.711, 6.95], [-9.011, 5.452, 7.374], [-9.011, 2.744, 7.374], [-3.685, 5.45, 7.411], [-3.685, 2.748, 7.412], [-0.466, 5.404, 7.964], [-0.466, 2.792, 7.964], [-4.872, 4.099, 7.986], [-4.85, 1.367, 8.235], [-1.513, 1.366, 8.574], [-6.643, 1.367, 8.639], [-8.539, 1.366, 8.664], [-8.842, 4.098, 8.751], [-0.083, 4.098, 8.95], [-2.877, 0.082, 9.176], [-2.877, 2.651, 9.176], [-5.576, 4.098, 9.389], [-3.826, 1.367, 9.554], [-6.537, 5.368, 9.787], [-6.537, 2.829, 9.787], [-9.226, 1.366, 10.092], [-0.539, 1.366, 10.186], [-0.815, 4.098, 10.292], [-2.761, 4.098, 10.375], [-7.964, 4.098, 10.407], [-4.586, 4.098, 10.731], [-4.471, 1.366, 10.99], [-8.955, 0.085, 11.11], [-8.955, 2.647, 11.11], [-0.453, 0.0, 11.482], [-0.453, 2.732, 11.482], [-5.639, 0.0, 11.482], [-5.639, 2.732, 11.482], [-2.32, 5.377, 11.879], [-2.32, 2.818, 11.88], [-6.809, 4.098, 11.957], [-6.696, 1.366, 12.215], [-3.308, 1.366, 12.561], [-8.53, 1.366, 12.578], [-0.106, 1.366, 12.71], [-0.375, 4.098, 12.818], [-2.041, 4.098, 12.877], [-4.725, 0.092, 13.159], [-4.725, 2.64, 13.16], [-7.499, 4.098, 13.362], [-5.692, 1.366, 13.532], [-8.443, 5.388, 13.759], [-8.443, 2.807, 13.759], [-0.769, 1.366, 14.124], [-2.42, 1.365, 14.242], [-2.695, 4.098, 14.317], [-4.642, 4.098, 14.34], [-9.818, 4.098, 14.459], [-6.456, 4.098, 14.647], [-6.413, 1.366, 14.891], [-0.468, 0.085, 15.166], [-0.468, 2.646, 15.166], [-2.329, -0.006, 15.566], [-2.329, 2.737, 15.566], [-7.594, -0.008, 15.45], [-7.594, 2.739, 15.45], [-4.194, 5.397, 15.889], [-4.194, 2.797, 15.889], [-8.678, 4.097, 15.92], [-8.589, 1.365, 16.254], [-5.277, 1.365, 16.336], [-10.35, 1.366, 16.476], [-1.904, 1.365, 16.81], [-2.311, 4.097, 16.869], [-3.919, 4.097, 16.883], [-6.506, 0.038, 16.975], [-6.506, 2.692, 16.976], [-6.403, 4.097, 17.636], [-2.12, 6.829, 18.732], [-7.554, 4.096, 19.614], [0.34, 8.202, 19.238], [-4.778, 5.477, 19.278], [0.339, 5.456, 19.238], [-4.779, 8.182, 19.279], [-2.2, 4.097, 19.057], [-7.455, 6.829, 18.386], [-3.903, 4.097, 21.581], [1.251, 6.829, 21.507], [-1.308, 5.478, 21.588], [-6.503, 8.174, 21.62], [-1.308, 8.18, 21.588], [-6.503, 5.485, 21.619], [-3.855, 6.829, 21.682], [1.201, 4.097, 21.786], [-0.442, 4.097, 24.035], [-5.628, 6.829, 24.035], [-3.035, 8.195, 24.035], [-8.221, 5.463, 24.035], [-3.035, 5.463, 24.035], [-8.221, 8.195, 24.035], [-0.442, 6.829, 24.035], [-5.628, 4.097, 24.035], [-2.17, 6.829, 26.391], [-7.357, 4.097, 26.391], [0.423, 8.195, 26.391], [-4.764, 5.463, 26.391], [0.423, 5.463, 26.391], [-4.764, 8.195, 26.391], [-2.17, 4.097, 26.391], [-7.357, 6.829, 26.391]]}, "run_times": ["search of a film's placings with PET-MAD (116 atoms): 80 s on 16 vCPUs (AMD EPYC).", "r²SCAN+rVV10 relaxation of a slab, 5 runs (32 to 116 atoms): 34 to 302 s each on 16 vCPUs (AMD EPYC).", "r²SCAN+rVV10 levels of a slab (116 atoms): 54 s on 16 vCPUs (AMD EPYC)."]}